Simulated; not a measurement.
{"formula": "Rb2GdGaSi4O12", "space_group": "C2/c", "property": "Bader charges", "method": {"name": "r²SCAN, with Bader's analysis of the density", "program": "our DFT code", "known_error": "In our tests on over 100 crystals, our DFT code's and VASP's mean charges of an element differed by 0.01 e in the median, and by about 0.3 e at most, in perchlorates, where our DFT code's match a calculation with all the electrons."}, "notes": ["Sites are numbered by element in the order of the structure's list, and are given only where an element's atoms differ by 0.05 e or more.", "A Bader charge is not an oxidation state: in a salt it's usually smaller, and in an alloy it also counts how the atoms share the space.", "Our own script averages the atoms' charges, and gives any maximum of the density on a bond between two like atoms of a non-metal or metalloid to those atoms.", "The remaining notes are on the crystal's structure and ground state.", "The gap in r²SCAN is typically 20 to 30% too narrow, by our tests.", "r²SCAN can choose the wrong magnetic order, or give one to a crystal that really has none."], "caution": "The crystal's structure or ground state is in some doubt; see the notes after the results.", "structure": {"cell": {"a": 26.994, "b": 7.323, "c": 14.933, "beta": 123.27}, "sites": [["Rb", "8f", 0.0353, 0.2355, 0.4545], ["Rb", "8f", 0.1916, 0.0049, 0.9657], ["Gd", "8f", 0.2309, 0.2179, 0.7505], ["Ga", "8f", 0.0697, 0.199, 0.7258], ["Si", "8f", 0.0621, 0.2708, 0.922], ["Si", "8f", 0.1194, 0.1417, 0.1605], ["Si", "8f", 0.1622, 0.4756, 0.2959], ["Si", "8f", 0.1673, 0.4705, 0.508], ["O", "8f", 0.0056, 0.3252, 0.6208], ["O", "8f", 0.0672, 0.1381, 0.8412], ["O", "8f", 0.0729, 0.0105, 0.1652], ["O", "8f", 0.0923, 0.1549, 0.0324], ["O", "8f", 0.0972, 0.4616, 0.9415], ["O", "8f", 0.1126, 0.3442, 0.2005], ["O", "8f", 0.1407, 0.312, 0.772], ["O", "8f", 0.172, 0.2935, 0.5752], ["O", "8f", 0.176, 0.4032, 0.4108], ["O", "8f", 0.1874, 0.0779, 0.2266], ["O", "8f", 0.2119, 0.3651, 0.0736], ["O", "8f", 0.2224, 0.4795, 0.2985]], "relaxed_in": "r²SCAN", "starting_structure": "a measured one from the Crystallography Open Database"}, "values": {"mean_charges_e": {"Rb": 0.89, "Gd": 2.26, "Ga": 2.0, "Si": 3.33, "O": -1.61}, "charges_of_unlike_sites_e": {"O1": -1.54, "O2": -1.54, "O3": -1.56, "O4": -1.7, "O5": -1.7, "O6": -1.7, "O7": -1.55, "O8": -1.6, "O9": -1.7, "O10": -1.6, "O11": -1.6, "O12": -1.58}, "mean_basin_volumes_Å3": {"Rb": 26.9, "Gd": 14.8, "Ga": 8.6, "Si": 2.8, "O": 17.5}}, "ground_state": {"method": "r²SCAN", "program": "our DFT code", "energy_above_hull_meV_per_atom": 0, "magnetic_order": "antiferromagnetic", "kind_of_order_is_decided_in_this_method": false}, "notes_on_the_results": {"notes": ["The basins leave out 3% of the cell, where the density is under 0.001 electrons per bohr³.", "The remaining notes are on the crystal's structure and ground state.", "The magnetic order is undecided, since the lowest states are too close to rank with confidence.", "The gap depends on the order: in r²SCAN and on the same k-points, another state, with a net moment of 3.5 μB per formula unit, has a gap that is 0.06 eV narrower."]}, "run_times": {"this_property": ["Our DFT code, r²SCAN single point with Bader charges (80 atoms, 40 k-points, spin-polarised): 8.6 min on 16 vCPUs (AMD EPYC)."]}}